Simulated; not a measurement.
{"material": "amorphous SiO₂/largely crystalline HfO₂ with an oxide layer of 75% Zr and 25% Ti", "family": "dipole layers between amorphous silica and largely crystalline hafnia", "design": {"dopant": "Zr", "codopant": "Ti", "share": 25}, "added_cations_1e14_per_cm2": {"Ti": 1.81, "Zr": 5.44}, "method": "Learned potentials made this structure. NEP89 quenched the two films, and PET-MAD relaxed them, and then, with every mass set to 25 u, melted the middle of the stack at 5000 K, held it at 3200 K for 4.5 ps, cooled it to 1400 K in 9 ps and then to 100 K, and relaxed it. r²SCAN at 500 eV (PAW, Γ point, dipole correction) then relaxed it for up to 12 steps, towards 0.12 eV/Å. Atoms tagged 0 stayed where the potentials put them, and those tagged 2 moved as one body. The undoped stacks' and crystalline oxides' values were calculated beforehand in the DFT code, with the same PAW files. A threshold shift is the vacuum step of a blank, which is the same stack with a layer of HfO₂, less this stack's.", "check_against_measurements": "This method missed its check: for six elements, differences between mean shifts were 0.32 V off, where 0.25 was allowed and predicting no change gives 0.44. That supports a large change's direction, and not its size. The other quantities are unchecked. Measured with Ti alone, in other stacks: about +0.25 V for 1 nm of its oxide (Maeng et al., Applied Physics Letters 96, 082905, 2010). No measured shift was compared for Zr.", "limits": "There is no silicon channel, gate metal or fixed charge, and the layer was put at the interface by hand. The potentials have no explicit long-range electrostatics. PET-MAD's energies favour large dipoles more than r²SCAN's do, so it probably exaggerates differences between layers. The slab's free faces can set its gap. The melt's height is fixed by an assumed volume for each oxide, which the added thickness mostly repeats.", "note": "This is one small glass. Its step scatters from glass to glass by 0.6 to 1.2 V, depending on the layer, so only the mean of many is a prediction. A state's shares are as the DFT code divides it among the atoms, and another division would give other shares.", "zero_of_the_shifts": "The blank only adds HfO₂ to HfO₂, which should shift nothing, yet its vacuum step lies 0.26 ± 0.05 V from that of the stack with no layer, for an unknown cause. So the zero of these shifts is unsure by about that much, and those from the blank were mostly more negative than the measured ones. This layer's mean shift is negative from the blank and positive from the stack with no layer, so the calculation doesn't show which way it moves a threshold.", "threshold_shift_of_all_cells_V": {"mean": -0.047, "standard_error": 0.061, "cells": 127, "mean_from_the_stack_with_no_layer": 0.218}, "r2SCAN": {"vacuum_step_hafnia_less_silica_eV": -1.47, "slab_gap_eV": 3.117, "highest_filled_state_shares": {"Si": 0.02, "O": 0.95, "Hf": 0.01, "Ti": 0.0, "Zr": 0.02}, "lowest_empty_state_shares": {"Si": 0.0, "O": 0.18, "Hf": 0.03, "Ti": 0.78, "Zr": 0.0}, "threshold_shift_V": -0.156, "largest_force_left_eV_per_angstrom": 0.063, "dopants": {"Ti": {"effective_coordination_number": 5.15, "oxygen_bond_angstrom": 1.929, "share_of_its_oxygens_on_Si": 0.0, "share_of_its_oxygens_on_Hf": 1.0}, "Zr": {"effective_coordination_number": 5.58, "oxygen_bond_angstrom": 2.103, "share_of_its_oxygens_on_Si": 0.41, "share_of_its_oxygens_on_Hf": 0.59}}, "Si_O_Si_bridges": 42, "oxygens_on_one_Si": 12, "O_O_bonds": 0}, "structure_from_the_learned_potentials": {"cell_angstrom": [10.5, 10.5, 29.0], "elements": "Si Si O O Si O O Si O Si Si Si O O O O Si Si O O O O Si O O O O O Si O Si O O O O O Si O Si O Si O O O O O O O O O Si O Si Si Si Si O Si O O O O O Si Si O O O O O O Si O O O O O O Hf O O O O O Hf O O Hf O Hf O O Hf O O O Hf Hf O Hf Hf O O Hf O O O O Hf Hf O Hf Hf Hf O O O O Hf O O O O O O O Hf O Hf Hf O O Hf O O O O Hf Hf Hf O Hf O O Ti O Zr O Zr Zr O O Zr O O O O O O O O O Ti Zr O O O Zr", "tags": "100111101110010111010010101001011010100111000111111010001110000100111010112212212112222221111121121222211212222121211112221111112122212121211122111111111111111111111111", "positions_angstrom": [[0.303, 6.617, 15.13], [10.06, 7.42, 6.226], [2.42, 7.739, 7.364], [3.689, 8.198, 9.714], [5.748, 4.286, 13.96], [0.845, 3.524, 9.426], [3.467, 7.078, 14.444], [6.4, 3.985, 6.772], [6.143, 0.368, 10.792], [2.575, 1.043, 12.157], [8.234, 0.243, 13.369], [7.18, 6.887, 5.92], [9.618, 8.591, 7.278], [5.141, 8.687, 11.901], [2.889, 2.609, 8.289], [0.546, 9.944, 10.091], [10.339, 3.378, 10.657], [7.696, 3.595, 9.47], [6.654, 5.325, 5.83], [10.481, 4.089, 12.115], [2.307, 5.9, 5.569], [6.117, 7.909, 5.189], [5.178, 4.758, 10.981], [0.992, 3.598, 6.763], [4.064, 4.192, 9.967], [8.722, 7.001, 5.36], [8.844, 9.806, 14.521], [6.251, 1.048, 8.336], [8.091, 9.01, 7.643], [4.973, 4.39, 12.544], [3.432, 8.661, 8.215], [2.491, 1.076, 10.484], [7.343, 4.639, 13.681], [0.709, 1.144, 8.21], [6.55, 4.08, 10.487], [4.889, 4.062, 7.342], [2.388, 6.639, 13.328], [2.571, 5.163, 8.043], [4.986, 8.916, 5.814], [1.236, 0.125, 12.505], [1.692, 0.29, 9.258], [9.054, 10.303, 12.004], [0.806, 8.001, 5.322], [0.138, 6.085, 6.987], [6.625, 2.439, 6.191], [2.655, 8.014, 16.846], [7.972, 1.984, 9.685], [0.911, 7.232, 13.748], [2.285, 5.033, 13.289], [9.046, 4.185, 10.09], [4.221, 7.62, 11.119], [2.778, 10.134, 8.207], [0.008, 0.239, 11.43], [1.266, 2.675, 8.097], [3.678, 4.028, 8.409], [6.469, 0.862, 6.712], [5.2, 6.362, 10.851], [5.472, 10.25, 12.131], [5.589, 5.538, 15.047], [7.447, 4.266, 7.972], [7.717, 10.283, 6.655], [4.834, 8.659, 7.42], [3.55, 8.438, 5.128], [7.142, 0.578, 9.567], [1.484, 5.181, 6.817], [7.299, 7.582, 7.405], [10.275, 1.812, 11.05], [7.909, 9.688, 9.135], [6.642, 10.441, 13.235], [5.354, 0.035, 5.787], [9.378, 5.835, 14.726], [2.321, 7.546, 5.75], [0.145, 5.884, 18.293], [10.446, 2.943, 17.954], [3.674, 4.339, 23.821], [6.12, 7.834, 23.869], [7.927, 0.768, 20.2], [6.439, 6.082, 22.057], [7.556, 0.834, 22.337], [7.831, 4.374, 20.166], [3.718, 6.078, 21.861], [7.608, 0.844, 16.579], [2.53, 7.918, 19.953], [8.973, 9.581, 21.86], [7.557, 4.333, 22.343], [8.927, 7.834, 23.818], [3.673, 0.834, 23.812], [2.308, 7.831, 22.339], [6.114, 0.829, 23.862], [4.296, 2.147, 16.049], [5.302, 5.804, 17.968], [5.297, 2.448, 17.844], [9.434, 9.606, 19.785], [5.045, 7.77, 19.709], [8.921, 0.836, 23.813], [2.262, 1.825, 16.029], [1.233, 7.631, 18.271], [10.221, 6.081, 23.446], [7.766, 7.725, 20.144], [2.308, 4.333, 22.343], [4.973, 9.58, 23.44], [6.438, 2.584, 22.055], [1.193, 9.582, 22.059], [6.631, 4.267, 18.471], [2.663, 0.814, 20.291], [6.118, 4.329, 23.872], [10.231, 0.779, 16.467], [8.967, 2.587, 21.861], [4.97, 6.08, 23.448], [2.304, 0.834, 22.341], [3.718, 2.59, 21.862], [9.157, 6.109, 19.756], [7.559, 7.831, 22.342], [3.894, 2.492, 19.772], [1.189, 6.081, 22.052], [10.466, 0.918, 19.625], [5.434, 9.669, 18.118], [7.797, 6.019, 18.154], [9.359, 2.569, 19.829], [8.925, 4.339, 23.818], [3.721, 9.579, 21.856], [1.188, 2.582, 22.051], [0.278, 9.472, 18.1], [2.632, 5.789, 18.194], [2.545, 4.396, 20.253], [10.449, 4.289, 20.133], [1.285, 1.056, 17.757], [5.187, 0.887, 19.92], [10.22, 9.581, 23.448], [3.994, 5.998, 19.699], [0.87, 7.83, 23.868], [0.864, 0.834, 23.87], [4.97, 2.582, 23.447], [5.1, 4.201, 19.885], [0.868, 4.33, 23.869], [7.689, 7.825, 16.345], [3.677, 7.832, 23.811], [3.928, 9.698, 19.753], [10.219, 2.582, 23.445], [6.525, 7.76, 18.254], [7.634, 4.087, 16.467], [6.739, 0.758, 18.486], [6.444, 9.58, 22.049], [8.967, 6.084, 21.86], [1.263, 4.351, 18.78], [4.461, 0.172, 15.629], [7.555, 5.939, 15.666], [4.062, 0.457, 12.487], [9.14, 9.42, 16.403], [8.927, 2.359, 16.486], [10.297, 3.296, 15.046], [5.137, 7.789, 16.556], [1.876, 3.607, 14.61], [10.333, 7.791, 19.93], [7.907, 2.539, 18.416], [2.399, 2.74, 18.432], [1.39, 5.568, 15.735], [3.493, 4.09, 15.799], [5.495, 2.842, 14.615], [2.399, 2.35, 13.087], [10.449, 7.775, 16.227], [2.872, 7.234, 11.907], [4.09, 9.296, 16.681], [9.146, 3.757, 13.51], [8.041, 9.493, 18.296], [2.97, 10.281, 17.997], [8.476, 1.855, 13.676], [3.701, 6.185, 16.194]]}, "structure_after_r2SCAN": {"cell_angstrom": [10.5, 10.5, 29.0], "elements": "Si Si O O Si O O Si O Si Si Si O O O O Si Si O O O O Si O O O O O Si O Si O O O O O Si O Si O Si O O O O O O O O O Si O Si Si Si Si O Si O O O O O Si Si O O O O O O Si O O O O O O Hf O O O O O Hf O O Hf O Hf O O Hf O O O Hf Hf O Hf Hf O O Hf O O O O Hf Hf O Hf Hf Hf O O O O Hf O O O O O O O Hf O Hf Hf O O Hf O O O O Hf Hf Hf O Hf O O Ti O Zr O Zr Zr O O Zr O O O O O O O O O Ti Zr O O O Zr", "tags": "100111101110010111010010101001011010100111000111111010001110000100111010112212212112222221111121121222211212222121211112221111112122212121211122111111111111111111111111", "positions_angstrom": [[0.604, 6.256, 15.044], [10.06, 7.42, 6.226], [2.42, 7.739, 7.364], [3.738, 8.14, 9.689], [6.045, 3.967, 13.827], [0.846, 3.467, 9.446], [3.808, 6.739, 14.372], [6.4, 3.985, 6.772], [6.292, 0.444, 10.836], [2.709, 0.88, 12.107], [8.336, -0.038, 13.457], [7.18, 6.887, 5.92], [9.618, 8.591, 7.278], [5.426, 8.559, 11.688], [2.889, 2.609, 8.289], [0.486, 10.073, 10.1], [10.373, 3.483, 10.689], [7.761, 3.517, 9.409], [6.654, 5.325, 5.83], [10.615, 4.29, 12.057], [2.307, 5.9, 5.569], [6.117, 7.909, 5.189], [5.274, 4.634, 10.912], [0.992, 3.598, 6.763], [4.05, 4.168, 9.971], [8.722, 7.001, 5.36], [8.985, 9.34, 14.404], [6.251, 1.048, 8.336], [8.091, 9.01, 7.643], [5.196, 4.307, 12.492], [3.432, 8.661, 8.215], [2.541, 1.028, 10.459], [7.65, 4.204, 13.524], [0.709, 1.144, 8.21], [6.528, 3.786, 10.384], [4.889, 4.062, 7.342], [2.698, 6.355, 13.264], [2.571, 5.163, 8.043], [4.986, 8.916, 5.814], [1.301, 0.089, 12.494], [1.694, 0.299, 9.247], [9.107, 10.273, 12.014], [0.806, 8.001, 5.322], [0.138, 6.085, 6.987], [6.625, 2.439, 6.191], [3.012, 7.649, 16.755], [8.157, 1.917, 9.526], [1.232, 6.951, 13.718], [2.564, 4.756, 13.205], [9.039, 4.186, 10.101], [4.431, 7.492, 11.0], [2.778, 10.134, 8.207], [0.032, 0.299, 11.494], [1.266, 2.675, 8.097], [3.678, 4.028, 8.409], [6.469, 0.862, 6.712], [5.398, 6.23, 10.676], [5.632, 10.112, 12.068], [5.956, 5.153, 14.983], [7.447, 4.266, 7.972], [7.717, 10.283, 6.655], [4.834, 8.659, 7.42], [3.55, 8.438, 5.128], [7.205, 0.58, 9.533], [1.484, 5.181, 6.817], [7.299, 7.582, 7.405], [10.217, 1.968, 11.398], [7.908, 9.658, 9.133], [6.744, 10.244, 13.242], [5.354, 0.035, 5.787], [9.703, 5.438, 14.642], [2.321, 7.546, 5.75], [0.516, 5.445, 18.168], [10.808, 2.544, 17.778], [4.055, 3.881, 23.665], [6.5, 7.376, 23.713], [8.335, 0.344, 20.056], [6.82, 5.624, 21.901], [7.937, 0.376, 22.181], [8.204, 3.91, 19.993], [4.099, 5.62, 21.705], [7.924, 0.324, 16.45], [2.86, 7.505, 19.833], [9.354, 9.123, 21.704], [7.938, 3.875, 22.187], [9.308, 7.376, 23.662], [4.054, 0.376, 23.656], [2.689, 7.373, 22.183], [6.496, 0.371, 23.706], [4.627, 1.758, 15.893], [5.702, 5.392, 17.88], [5.652, 2.004, 17.681], [9.886, 9.25, 19.646], [5.366, 7.34, 19.584], [9.302, 0.378, 23.657], [2.597, 1.455, 15.869], [1.588, 7.21, 18.153], [10.602, 5.623, 23.29], [8.057, 7.167, 19.987], [2.689, 3.875, 22.187], [5.354, 9.122, 23.284], [6.819, 2.126, 21.899], [1.574, 9.124, 21.903], [6.99, 3.792, 18.311], [3.038, 0.362, 20.149], [6.499, 3.871, 23.716], [10.546, 0.338, 16.317], [9.348, 2.129, 21.705], [5.351, 5.622, 23.292], [2.686, 0.376, 22.185], [4.098, 2.132, 21.706], [9.51, 5.656, 19.59], [7.94, 7.373, 22.186], [4.258, 2.032, 19.616], [1.57, 5.623, 21.896], [10.878, 0.548, 19.487], [5.819, 9.21, 17.99], [8.195, 5.532, 17.938], [9.716, 2.155, 19.65], [9.306, 3.881, 23.662], [4.102, 9.121, 21.7], [1.569, 2.124, 21.895], [0.727, 9.1, 18.003], [3.007, 5.385, 18.062], [2.921, 3.952, 20.099], [10.824, 3.846, 20.0], [1.64, 0.648, 17.574], [5.567, 0.442, 19.781], [10.601, 9.123, 23.292], [4.372, 5.535, 19.561], [1.25, 7.372, 23.712], [1.245, 0.376, 23.714], [5.351, 2.124, 23.292], [5.472, 3.732, 19.73], [1.249, 3.872, 23.713], [7.998, 7.418, 16.277], [4.058, 7.374, 23.655], [4.286, 9.252, 19.593], [10.6, 2.124, 23.29], [6.89, 7.311, 18.171], [7.942, 3.614, 16.298], [7.107, 0.3, 18.362], [6.825, 9.122, 21.893], [9.348, 5.626, 21.704], [1.613, 3.91, 18.633], [4.827, -0.206, 15.488], [7.908, 5.529, 15.606], [4.14, 0.158, 12.386], [9.415, 9.014, 16.28], [9.212, 1.888, 16.236], [10.646, 2.933, 14.896], [5.477, 7.373, 16.44], [2.199, 3.352, 14.588], [10.642, 7.367, 19.752], [8.266, 2.071, 18.23], [2.757, 2.304, 18.294], [1.702, 5.222, 15.657], [3.842, 3.737, 15.761], [5.721, 2.497, 14.392], [2.676, 2.181, 13.019], [10.744, 7.379, 16.165], [3.162, 7.038, 11.874], [4.459, 8.9, 16.527], [9.473, 3.39, 13.39], [8.445, 9.06, 18.223], [3.389, 9.945, 17.835], [8.689, 1.487, 14.017], [4.072, 5.823, 16.102]]}, "run_times": ["melt and quench of 2 cells with the learned potential PET-MAD, 64 runs (168 atoms): 2,771 to 4,837 s each on 4 vCPUs (AMD EPYC, Intel Xeon).", "r²SCAN relaxation, 128 runs (168 atoms): 106 to 725 s each on 16 vCPUs (AMD EPYC, Intel Xeon).", "HSE06 single point, 4 runs (168 atoms): 511 to 561 s each on 16 vCPUs (AMD EPYC)."]}